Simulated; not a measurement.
{"molecule": "TiCl3(hmds)", "what": "How (bis(trimethylsilyl)amido)trichlorotitanium ionises, takes up an electron and breaks into ions, in the gas", "formula": "C6H18Cl3NSi2Ti", "ligands": {"hmds": "bis(trimethylsilyl)amido"}, "about": "Each species is calculated as one molecule in vacuum, in its lowest form found. Molecules are chosen to fill series, and some have never been made.", "series": ["The ions of MCl3(hmds), in the gas", "The ions of TiCl3X, in the gas", "Ions by the loss of Cl from MCl3(hmds), in the gas", "Ions by the loss of Cl from TiCl3X, in the gas", "Ions by the loss of hmds from MCl3(hmds), in the gas", "Ions by the loss of X from TiCl3X, in the gas"], "method": {"program": "PySCF 2.15.1, with density fitting. Our own code converges most of its orbitals, by direct minimisation, moves the atoms, and does some of its sums in a faster order.", "structures": "Relaxed in ωB97X-D3(BJ) and def2-TZVP (def2-SVP on C and H past 12 atoms), with core potentials beyond Kr, and with diffuse s and p functions for an anion. Differences of its forces gave the harmonic vibrations. Hirshfeld's charges and spins rest on spherical, spin-restricted Hartree–Fock atoms in their ground configurations, with fractional fillings.", "search": "A neutral's shapes, conformers and spins were searched with the learned potential OrbMol-v2, and then with DFT. Each ion was relaxed in its likely spins, first in def2-SVP, from the neutral's structure, from forms that the potential proposed and, with up to 8 atoms, from stretched and bent ones. It's the lowest form that any start reached, even if its bonds changed. Other isomers weren't searched for, and may lie lower. For TiCl2(hmds)⁺ and TiCl2(hmds)⁻, a low form with other bonds that the search had passed over was then tried in ωB97M-V. Whatever its spin, such a further form is given only if, with the shared terms, it's over 0.05 eV below the first in ωB97M-V, and below it in another functional too.", "energies": "Differences of single points on those structures, with all electrons and scalar relativity (X2C), in x2c-TZVPPall with diffuse s, p and d functions (on H, x2c-TZVPall with a diffuse s). Each electronic state is the lowest found in ωB97X-D3(BJ), and the other methods start from it. Open shells are unrestricted, and so is a singlet where that was found to lower it. The main method is ωB97M-V, whose VV10 term is added after convergence, and B2GP-PLYP is a double hybrid. Each species has the spin that is lowest in ωB97M-V, unless all three other functionals put another lower. PBE0, and r²SCAN more so, tend to spread a hole or an extra electron too widely, which makes such ions too stable. An anion counts only if it holds its electron, in ωB97M-V and at its own structure, since the energy of one that doesn't depends on the basis.", "shared_terms": "Every method's value includes the same spin–orbit shift, from two-component X2C with Boettger's screening, in a split-valence basis, with 30% exact and 70% non-collinear Slater exchange, whose spin part is scaled where a transition metal's spin would otherwise change. In tests that scaling itself lowered a state by up to 0.14 eV (2% of an ionisation energy), and which states had it isn't recorded. The shift can also miss much of a degenerate level's lowering, which matters most in small radicals of heavy metals. Adiabatic values and thresholds are for 0 K, with the same unscaled zero-point energies. Vertical ones have none. An affinity is positive where the anion lies below the neutral.", "neutrals_whose_search_was_refined_in_PBE0-D3(BJ)_in_dft": ["TiCl3(hmds)", "TiCl3", "hmds"]}, "checks_against_measurements": ["On 24 measured vertical ionisation energies of transition metals' compounds (d⁰ and d¹⁰ halides and oxides, metallocenes and two carbonyls), ωB97M-V is off by a mean of 0.22 eV (2.3%), which passes the limit of 5% that was set beforehand, as do its trends. It had no case like this one, so this counts as unchecked.", "On 23 measured adiabatic ionisation energies of transition metals' compounds (small oxides, carbonyls, Cp compounds and three monofluorides), ωB97M-V is off by a mean of 0.22 eV (2.9%), which passes the limit of 5% that was set beforehand, as do its trends. It had no case like this one, so this counts as unchecked.", "On 36 measured adiabatic electron affinities of transition metals' compounds (mostly oxides and carbonyls, with only two halides), ωB97M-V is off by a mean of 0.20 eV (9.8%), which passes the limit of 12% that was set beforehand, as do its trends. It had no case like this one, so this counts as unchecked.", "On 14 measured vertical detachment energies (two thirds of them of metal halides' closed-shell anions), ωB97M-V is off by a mean of 0.13 eV (2.7%), but that is too few to judge. It gave no value for 1 more. Its mean signed error is -2.0%, and its largest is 0.22 eV. Its differences between related molecules are 17% off, and 5 of the 5 that are clearly not zero have the right sign. The other methods' mean errors are PBE0-D3(BJ) 11.1% on 14, r²SCAN-D4 15.0% on 14, B2GP-PLYP-D3(BJ) 5.4% on 14, CCSD(T) 1.2% on 14.", "On 16 measured thresholds of dissociative ionisation (of halomethanes, three hydrides and three carbonyls), ωB97M-V is off by a mean of 0.25 eV (2.1%), which passes the limit of 3% that was set beforehand, as do its trends. It had no case like this one, so this counts as unchecked.", "Vertical affinities and the other thresholds have no check of their own."], "check_of_the_search": "120 of these molecules, of up to 25 atoms, were drawn at random and calculated again from other starts, with twice the search. Of 63 main-group ones, 59 kept their ionisation energies and adiabatic affinity within 0.05 eV (about 0.5% of an ionisation energy), and in 1 a value changed by over 0.2 eV or only one search found the ion. Of 57 with a transition metal, 54 kept their ionisation energies and adiabatic affinity within 0.05 eV (about 0.5% of an ionisation energy), and in none a value changed by over 0.2 eV or only one search found the ion.", "check_in_a_second_code": "Psi4 1.11 repeated ωB97M-V's single points for 56 small molecules drawn at random, from its own first guess and with no search for the electronic state. Of 99 adiabatic ionisation energies and affinities, 88 agree within 0.02 eV (about 0.2% of an ionisation energy, or 1% of an affinity), and 9 differ by over 0.1 eV. In 8 of those Psi4's total energies are the higher, as they would be if it stopped in a higher state. The median difference is 0.3 meV. ", "doubts": ["For 53 smaller compounds of Ti(IV), ωB97M-V's adiabatic affinities were a median 0.24 eV (14%) above CCSD(T)'s, its covalent bond energies 0.31 eV (8%) below, and its thresholds of attachment 0.37 eV (15%) below. The double hybrid's medians were within about 0.1 eV.", "Some of these results are doubtful; see the notes after them."], "ionisation": {"vertical_ionisation_energy": {"eV": {"ωB97M-V": 9.52, "PBE0-D3(BJ)": 9.13, "r²SCAN-D4": 8.88, "B2GP-PLYP-D3(BJ)": 9.55}, "agreement": "They agree on its sign, and span 0.67 eV (7% of ωB97M-V's).", "of_which_eV": {"spin–orbit": 0.0}}, "adiabatic_ionisation_energy": {"eV": {"ωB97M-V": 8.89, "PBE0-D3(BJ)": 8.65, "r²SCAN-D4": 8.5, "B2GP-PLYP-D3(BJ)": 8.95}, "agreement": "They agree on its sign, and span 0.45 eV (5% of ωB97M-V's).", "of_which_eV": {"zero-point": -0.03, "spin–orbit": 0.0}}, "the_ion's_relaxation_from_the_neutral's_structure_in_ωB97M-V_eV": -0.6, "the_orbital_that_is_emptied_in_ωB97M-V": {"percent_on": {"N 2p": 50, "C 2p": 24, "Cl 3p": 10, "Ti 3d": 7}, "rms_radius_Å": 2.2, "without_that_electron_it_is_a": "doublet"}}, "attachment": {"vertical_electron_affinity": {"eV": {"ωB97M-V": 1.83, "PBE0-D3(BJ)": 1.63, "r²SCAN-D4": 1.29, "B2GP-PLYP-D3(BJ)": 1.41}, "agreement": "They agree on its sign, and span 0.54 eV (30% of ωB97M-V's).", "of_which_eV": {"spin–orbit": 0.0}}, "adiabatic_electron_affinity": {"eV": {"ωB97M-V": 2.61, "PBE0-D3(BJ)": 2.36, "r²SCAN-D4": 2.05, "B2GP-PLYP-D3(BJ)": 2.15}, "agreement": "They agree on its sign, and span 0.56 eV (21% of ωB97M-V's).", "of_which_eV": {"zero-point": 0.06, "spin–orbit": 0.0}}, "anion's_vertical_detachment_energy": {"eV": {"ωB97M-V": 3.19, "PBE0-D3(BJ)": 2.9, "r²SCAN-D4": 2.46, "B2GP-PLYP-D3(BJ)": 2.65}, "agreement": "They agree on its sign, and span 0.73 eV (23% of ωB97M-V's).", "of_which_eV": {"spin–orbit": 0.0}}, "the_ion's_relaxation_from_the_neutral's_structure_in_ωB97M-V_eV": -0.72, "the_extra_electron's_orbital_in_the_relaxed_anion_in_ωB97M-V": {"percent_on": {"Ti 3d": 78, "Cl 3p": 12, "beyond the free atoms' filled and partly filled shells": 7}, "rms_radius_Å": 1.3, "without_that_electron_it_is_a": "singlet"}}, "breaking": {"a_threshold_is": "The least energy that an electron has to bring, for two parts at rest in their lowest forms. An ion can appear later than that, since no barrier or rate of breaking is calculated, and attachment happens only at the molecule's resonances, which aren't calculated either. A negative threshold means that the step gives out energy. To break a bond into neutrals or an ion pair, an electron usually has to excite the molecule first, which can take several eV more than the energy given. Only the breaks that are listed were calculated, and another, such as one within a ligand or the loss of H2 or HX, may need less.", "breaks": [{"parts": [{"species": "TiCl2(hmds)", "name": "(bis(trimethylsilyl)amido)dichlorotitanium", "spins": {"TiCl2(hmds)": "doublet", "TiCl2(hmds)⁺": "singlet", "TiCl2(hmds)⁻": "triplet"}, "in_ωB97M-V_eV": {"adiabatic ionisation energy, to TiCl2(hmds)⁺ (rearranged)": 6.76, "adiabatic electron affinity, to TiCl2(hmds)⁻ (rearranged)": 1.64}, "notes": ["TiCl2(hmds) has 2 further Ti–C contacts at a bonding distance (2.58, 2.59 Å) and 2 further Ti–Si contacts at a bonding distance (2.82, 2.83 Å).", "TiCl2(hmds)⁺ has 1 stretched or broken Ti–C bond (3.49 Å).", "In ωB97M-V a singlet form of TiCl2(hmds)⁺ with the neutral's bonds lies 0.16 eV higher at 0 K, and gives an ionisation energy of 6.91 eV.", "TiCl2(hmds)⁻ has 1 stretched or broken Ti–C bond (3.34 Å).", "In ωB97M-V a triplet form of TiCl2(hmds)⁻ with the neutral's bonds lies 0.07 eV higher at 0 K, and gives an affinity of 1.56 eV."]}, {"species": "Cl", "name": "chlorine atom", "spins": {"Cl": "doublet", "Cl⁺": "triplet", "Cl⁻": "singlet"}, "in_ωB97M-V_eV": {"adiabatic ionisation energy": 12.99, "adiabatic electron affinity": 3.59}}], "thresholds": [{"bond dissociation energy at 0 K": "TiCl3(hmds) → TiCl2(hmds) + Cl", "eV": {"ωB97M-V": 3.75, "PBE0-D3(BJ)": 3.9, "r²SCAN-D4": 4.29, "B2GP-PLYP-D3(BJ)": 4.17}, "agreement": "They agree on its sign, and span 0.54 eV (14% of ωB97M-V's).", "of_which_eV": {"zero-point": -0.09, "spin–orbit": -0.04}}, {"dissociative ionisation": "e⁻ + TiCl3(hmds) → TiCl2(hmds)⁺ (rearranged) + Cl + 2 e⁻", "eV": {"ωB97M-V": 10.51, "PBE0-D3(BJ)": 10.4, "r²SCAN-D4": 10.49, "B2GP-PLYP-D3(BJ)": 10.47}, "agreement": "They agree on its sign, and span 0.11 eV (1% of ωB97M-V's).", "of_which_eV": {"zero-point": -0.08, "spin–orbit": -0.04}, "dissociation_energy_of_TiCl3(hmds)⁺_into_these_in_ωB97M-V_eV": 1.62}, {"dissociative ionisation": "e⁻ + TiCl3(hmds) → TiCl2(hmds) + Cl⁺ + 2 e⁻", "eV": {"ωB97M-V": 16.74, "PBE0-D3(BJ)": 16.87, "r²SCAN-D4": 17.31, "B2GP-PLYP-D3(BJ)": 17.06}, "agreement": "They agree on its sign, and span 0.57 eV (3% of ωB97M-V's).", "of_which_eV": {"zero-point": -0.09, "spin–orbit": -0.01}, "dissociation_energy_of_TiCl3(hmds)⁺_into_these_in_ωB97M-V_eV": 7.85}, {"dissociative attachment": "e⁻ + TiCl3(hmds) → TiCl2(hmds)⁻ (rearranged) + Cl", "eV": {"ωB97M-V": 2.12, "PBE0-D3(BJ)": 2.41, "r²SCAN-D4": 2.85, "B2GP-PLYP-D3(BJ)": 2.72}, "agreement": "They agree on its sign, and span 0.73 eV (34% of ωB97M-V's).", "of_which_eV": {"zero-point": -0.15, "spin–orbit": -0.04}, "dissociation_energy_of_TiCl3(hmds)⁻_into_these_in_ωB97M-V_eV": 4.73}, {"dissociative attachment": "e⁻ + TiCl3(hmds) → TiCl2(hmds) + Cl⁻", "eV": {"ωB97M-V": 0.17, "PBE0-D3(BJ)": 0.38, "r²SCAN-D4": 0.72, "B2GP-PLYP-D3(BJ)": 0.66}, "agreement": "They agree on its sign, and span 0.55 eV (324% of ωB97M-V's).", "of_which_eV": {"zero-point": -0.09, "spin–orbit": 0.0}, "dissociation_energy_of_TiCl3(hmds)⁻_into_these_in_ωB97M-V_eV": 2.78}, {"ion pair": "e⁻ + TiCl3(hmds) → TiCl2(hmds)⁺ (rearranged) + Cl⁻ + e⁻", "eV": {"ωB97M-V": 6.93, "PBE0-D3(BJ)": 6.88, "r²SCAN-D4": 6.92, "B2GP-PLYP-D3(BJ)": 6.97}, "agreement": "They agree on its sign, and span 0.09 eV (1% of ωB97M-V's).", "of_which_eV": {"zero-point": -0.08, "spin–orbit": 0.0}}]}, {"parts": [{"species": "TiCl3", "name": "titanium trichloride", "spins": {"TiCl3": "doublet", "TiCl3⁺": "singlet", "TiCl3⁻": "triplet"}, "in_ωB97M-V_eV": {"adiabatic ionisation energy": 9.18, "adiabatic electron affinity": 2.18}}, {"species": "hmds", "name": "bis(trimethylsilyl)aminyl radical", "spins": {"hmds": "doublet", "hmds⁺": "singlet", "hmds⁻": "singlet"}, "in_ωB97M-V_eV": {"adiabatic ionisation energy, to hmds⁺ (rearranged)": 5.56, "adiabatic electron affinity": 2.6}, "notes": ["hmds⁺ has 1 stretched or broken Si–C bond (2.71 Å) and 1 new C–N contact at a bonding distance (1.49 Å).", "In the search's def2-SVP, the lowest form with the neutral's bonds is a triplet 2.6 eV higher, which may not be a minimum."]}], "thresholds": [{"bond dissociation energy at 0 K": "TiCl3(hmds) → TiCl3 + hmds", "eV": {"ωB97M-V": 3.57, "PBE0-D3(BJ)": 3.68, "r²SCAN-D4": 3.78, "B2GP-PLYP-D3(BJ)": 4.17}, "agreement": "They agree on its sign, and span 0.60 eV (17% of ωB97M-V's).", "of_which_eV": {"zero-point": -0.14, "spin–orbit": 0.0}}, {"dissociative ionisation": "e⁻ + TiCl3(hmds) → TiCl3⁺ + hmds + 2 e⁻", "eV": {"ωB97M-V": 12.74, "PBE0-D3(BJ)": 12.65, "r²SCAN-D4": 12.45, "B2GP-PLYP-D3(BJ)": 12.93}, "agreement": "They agree on its sign, and span 0.48 eV (4% of ωB97M-V's).", "of_which_eV": {"zero-point": -0.11, "spin–orbit": 0.0}, "dissociation_energy_of_TiCl3(hmds)⁺_into_these_in_ωB97M-V_eV": 3.85}, {"dissociative ionisation": "e⁻ + TiCl3(hmds) → TiCl3 + hmds⁺ (rearranged) + 2 e⁻", "eV": {"ωB97M-V": 9.13, "PBE0-D3(BJ)": 9.29, "r²SCAN-D4": 9.56, "B2GP-PLYP-D3(BJ)": 9.7}, "agreement": "They agree on its sign, and span 0.57 eV (6% of ωB97M-V's).", "of_which_eV": {"zero-point": 0.01, "spin–orbit": 0.0}, "dissociation_energy_of_TiCl3(hmds)⁺_into_these_in_ωB97M-V_eV": 0.24}, {"dissociative attachment": "e⁻ + TiCl3(hmds) → TiCl3⁻ + hmds", "eV": {"ωB97M-V": 1.39, "PBE0-D3(BJ)": 1.64, "r²SCAN-D4": 1.94, "B2GP-PLYP-D3(BJ)": 2.17}, "agreement": "They agree on its sign, and span 0.78 eV (56% of ωB97M-V's).", "of_which_eV": {"zero-point": -0.16, "spin–orbit": 0.0}, "dissociation_energy_of_TiCl3(hmds)⁻_into_these_in_ωB97M-V_eV": 4.0}, {"dissociative attachment": "e⁻ + TiCl3(hmds) → TiCl3 + hmds⁻", "eV": {"ωB97M-V": 0.96, "PBE0-D3(BJ)": 1.24, "r²SCAN-D4": 1.33, "B2GP-PLYP-D3(BJ)": 1.55}, "agreement": "They agree on its sign, and span 0.59 eV (61% of ωB97M-V's).", "of_which_eV": {"zero-point": -0.18, "spin–orbit": 0.0}, "dissociation_energy_of_TiCl3(hmds)⁻_into_these_in_ωB97M-V_eV": 3.57}, {"ion pair": "e⁻ + TiCl3(hmds) → TiCl3⁻ + hmds⁺ (rearranged) + e⁻", "eV": {"ωB97M-V": 6.95, "PBE0-D3(BJ)": 7.26, "r²SCAN-D4": 7.72, "B2GP-PLYP-D3(BJ)": 7.7}, "agreement": "They agree on its sign, and span 0.77 eV (11% of ωB97M-V's).", "of_which_eV": {"zero-point": -0.02, "spin–orbit": 0.0}}]}], "notes": ["In ωB97M-V the lowest dissociative ionisation here is e⁻ + TiCl3(hmds) → TiCl3 + hmds⁺ (rearranged) + 2 e⁻, at 9.13 eV. It's the lowest in the other methods too.", "Of the thresholds given, the lowest whose ion keeps its own bonds is e⁻ + TiCl3(hmds) → TiCl3⁺ + hmds + 2 e⁻, at 12.74 eV.", "In ωB97M-V the lowest dissociative attachment here is e⁻ + TiCl3(hmds) → TiCl2(hmds) + Cl⁻, at 0.17 eV. It's the lowest in the other methods too."]}, "structures": [{"species": "TiCl3(hmds)", "spin": "singlet", "in_ωB97X-D3(BJ)": {"parts": [{"part": "Ti", "count": 1, "Hirshfeld_charge_e": 0.44}, {"part": "Cl", "count": 2, "distances_Å": {"Ti–Cl": 2.204}, "Hirshfeld_charge_e": -0.16}, {"part": "Cl", "count": 1, "distances_Å": {"Ti–Cl": 2.188}, "Hirshfeld_charge_e": -0.12}, {"part": "hmds", "count": 1, "distances_Å": {"Ti–N": 1.807}, "Hirshfeld_charge_e": -0.01}], "angles_degrees": {"Cl–Ti–Cl": [106, 114], "Cl–Ti–N": [109, 111, 112]}, "zero_point_energy_eV": 6.434, "atoms_Å": "Ti 0.000 0.000 0.000; Cl 1.596 -1.335 -0.725; Cl -0.400 1.401 -1.633; Cl -1.897 -1.036 0.405; C -0.580 3.586 1.086; Si 0.976 2.619 1.428; C 2.331 2.898 0.177; C 1.602 3.227 3.083; N 0.602 0.877 1.461; Si 1.149 -0.167 2.795; C 0.501 -1.910 2.605; C 0.474 0.443 4.428; C 3.013 -0.211 2.755; H -0.363 4.664 1.172; H -1.347 3.339 1.838; H -1.003 3.402 0.090; H 2.036 2.604 -0.839; H 2.614 3.963 0.158; H 3.224 2.316 0.456; H 1.926 4.270 2.925; H 0.813 3.240 3.847; H 2.466 2.673 3.475; H 0.723 -2.401 1.649; H 1.005 -2.495 3.393; H -0.582 -1.966 2.786; H 1.069 1.247 4.881; H -0.563 0.797 4.315; H 0.460 -0.403 5.134; H 3.352 -0.650 1.804; H 3.397 -0.838 3.576; H 3.466 0.786 2.852"}}, {"species": "TiCl3(hmds)⁺", "spin": "doublet", "⟨S²⟩_in_ωB97M-V": 0.76, "starts_relaxed": {"by the learned potential": 28, "by DFT": 2}, "in_ωB97X-D3(BJ)": {"parts": [{"part": "Ti", "count": 1, "Hirshfeld_charge_e": 0.5, "Hirshfeld_spin": 0.02}, {"part": "Cl", "count": 2, "distances_Å": {"Ti–Cl": 2.142}, "Hirshfeld_charge_e": -0.04, "Hirshfeld_spin": 0.03}, {"part": "Cl", "count": 1, "distances_Å": {"Ti–Cl": 2.14}, "Hirshfeld_charge_e": -0.03, "Hirshfeld_spin": 0.0}, {"part": "hmds", "count": 1, "distances_Å": {"Ti–N": 1.983}, "Hirshfeld_charge_e": 0.6, "Hirshfeld_spin": 0.93}], "angles_degrees": {"Cl–Ti–Cl": [108, 116], "Cl–Ti–N": [105, 107, 113]}, "zero_point_energy_eV": 6.401, "atoms_Å": "Ti 0.000 0.000 0.000; Cl 1.595 -1.304 -0.587; Cl -0.368 1.373 -1.600; Cl -1.847 -0.959 0.488; C -0.634 3.483 1.273; Si 0.995 2.675 1.654; C 2.324 2.815 0.355; C 1.622 3.294 3.284; N 0.650 0.879 1.655; Si 1.137 -0.221 3.034; C 0.455 -1.929 2.799; C 0.464 0.494 4.611; C 2.994 -0.201 2.867; H -0.476 4.574 1.331; H -1.385 3.221 2.035; H -1.039 3.253 0.280; H 2.013 2.494 -0.647; H 2.608 3.879 0.296; H 3.220 2.247 0.650; H 1.934 4.338 3.110; H 0.840 3.315 4.056; H 2.498 2.757 3.671; H 0.696 -2.410 1.842; H 0.919 -2.543 3.590; H -0.633 -1.966 2.956; H 1.113 1.256 5.058; H -0.543 0.918 4.475; H 0.371 -0.338 5.329; H 3.313 -0.628 1.906; H 3.397 -0.840 3.671; H 3.432 0.800 2.979"}}, {"species": "TiCl3(hmds)⁻", "spin": "doublet", "⟨S²⟩_in_ωB97M-V": 0.75, "starts_relaxed": {"by the learned potential": 28, "by DFT": 2}, "in_ωB97X-D3(BJ)": {"parts": [{"part": "Ti", "count": 1, "Hirshfeld_charge_e": 0.34, "Hirshfeld_spin": 0.89}, {"part": "Cl", "count": 3, "distances_Å": {"Ti–Cl": 2.313}, "Hirshfeld_charge_e": -0.29, "Hirshfeld_spin": 0.03}, {"part": "hmds", "count": 1, "distances_Å": {"Ti–N": 1.945}, "Hirshfeld_charge_e": -0.44, "Hirshfeld_spin": 0.03}], "angles_degrees": {"Cl–Ti–Cl": [103, 104, 120], "Cl–Ti–N": [104, 108, 118]}, "zero_point_energy_eV": 6.369, "atoms_Å": "Ti 0.000 0.000 0.000; Cl 1.859 -1.321 -0.388; Cl -0.601 0.675 -2.121; Cl -1.925 -0.938 0.855; C -0.826 3.627 0.040; Si 0.818 2.943 0.629; C 2.063 2.959 -0.775; C 1.446 4.180 1.910; N 0.633 1.348 1.251; Si 1.316 0.773 2.722; C 0.814 -0.999 3.079; C 0.740 1.758 4.224; C 3.195 0.830 2.648; H -0.705 4.655 -0.341; H -1.545 3.650 0.876; H -1.252 3.008 -0.763; H 1.741 2.297 -1.592; H 2.192 3.976 -1.183; H 3.042 2.601 -0.415; H 1.625 5.142 1.399; H 0.703 4.355 2.703; H 2.391 3.871 2.383; H 1.072 -1.692 2.265; H 1.350 -1.329 3.986; H -0.268 -1.079 3.265; H 1.191 2.758 4.285; H -0.356 1.873 4.202; H 1.004 1.210 5.144; H 3.538 0.192 1.819; H 3.645 0.459 3.584; H 3.568 1.851 2.470"}}], "notes_on_the_results": {"doubts": ["ωB97M-V lies 0.31 eV outside the other functionals' range for e⁻ + TiCl3(hmds) → TiCl3⁻ + hmds⁺ (rearranged) + e⁻, so the main value is unsure. In smaller compounds of transition metals where it did so, CCSD(T) usually lay towards the others."]}, "run_times": ["ωB97X-D3(BJ) relaxations of a neutral species, with its vibrations, and its single points in four functionals and with spin–orbit coupling, and its ions at that structure, its Hartree–Fock orbitals and its dipole in small fields, in PySCF, 2 runs (30 to 31 atoms): 4,571 to 11,231 s each on 16 vCPUs (AMD EPYC).", "search over the ions' shapes, conformers and spins, with the learned potential OrbMol-v2, 4 runs (4 to 31 atoms): 21 to 554 s each on 4 vCPUs (AMD EPYC).", "ωB97X-D3(BJ) relaxations of a cation, with its vibrations, and its single points in four functionals and with spin–orbit coupling, in PySCF, 3 runs (30 to 31 atoms): 1,228 to 4,703 s each on 16 vCPUs (AMD EPYC).", "ωB97X-D3(BJ) relaxations of an anion, with its vibrations, and its single points in four functionals and with spin–orbit coupling, in PySCF, 3 runs (30 to 31 atoms): 2,774 to 10,207 s each on 16 vCPUs (AMD EPYC).", "search over shapes, conformers and spins, with the learned potential OrbMol-v2 (30 atoms): 121 s on 4 vCPUs (AMD EPYC).", "ωB97X-D3(BJ) relaxations of a neutral species, with its vibrations, and its single points in four functionals and with spin–orbit coupling, and its ions at that structure, its Hartree–Fock orbitals and its dipole in small fields, in PySCF, 2 runs (1 to 4 atoms): 20 to 705 s each on 4 vCPUs (AMD EPYC).", "ωB97X-D3(BJ) relaxations of a cation, with its vibrations, and its single points in four functionals and with spin–orbit coupling, in PySCF, 2 runs (1 to 4 atoms): 14 to 594 s each on 4 vCPUs (AMD EPYC).", "ωB97X-D3(BJ) relaxations of an anion, with its vibrations, and its single points in four functionals and with spin–orbit coupling, in PySCF, 2 runs (1 to 4 atoms): 13 to 838 s each on 4 vCPUs (AMD EPYC).", "ωB97X-D3(BJ) relaxations of a neutral species, with its vibrations, and its single points in four functionals and with spin–orbit coupling, and its ions at that structure, its Hartree–Fock orbitals and its dipole in small fields, in PySCF (27 atoms): 3,032 s on 8 vCPUs (AMD EPYC).", "ωB97X-D3(BJ) relaxations of a cation, with its vibrations, and its single points in four functionals and with spin–orbit coupling, in PySCF (27 atoms): 1,918 s on 8 vCPUs (AMD EPYC).", "ωB97X-D3(BJ) relaxations of an anion, with its vibrations, and its single points in four functionals and with spin–orbit coupling, in PySCF (27 atoms): 2,213 s on 8 vCPUs (AMD EPYC)."]}